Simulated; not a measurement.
{"fragment": "Ni(CO)", "formula": "NiCO", "covered_by": "Al(CH3)*, 4 in the cell, or 4.3 a nm²", "face": "NiAl(110)", "about": "Part of a network of reactions for the thermal atomic layer deposition of NiAl on itself. The slab was cut from the crystal at rev-vdW-DF2's lattice (a = 2.881 Å), and is 6.2 Å thick, with its lowest 50% of atoms held and Al and Ni outermost. In rev-vdW-DF2 it had the lowest surface energy of 8 endings of 5 low-index faces that aren't polar, each in its smallest cell, at chemical potentials midway between those of the film's equilibria with its two neighbouring solids. In rev-vdW-DF2's tests of this slab with Cl, CO and an adatom, a finer k-mesh than the energies' moved an energy of adsorption by up to 0.02 eV (1.2%), a wider cell (where the site was the same) by 0.01 eV (1.1%), and more held layers by 0.04 eV (2.9%), where the percentages are of those energies' mean size.", "method": "Plane-wave PAW DFT in our DFT code. rev-vdW-DF2 made the structures and vibrations, from starts that learned potentials proposed, and r²SCAN+rVV10, optB88-vdW and RPBE are single points on those structures. optB88-vdW is close kin to rev-vdW-DF2, so their agreement shows little. RPBE has no dispersion, so it binds large fragments too weakly, to the slab and to each other. A star marks what is adsorbed. Energies are electronic, with no zero-point energy unless they say so. PET-MAD ran with D3 dispersion. The slab is Al32Ni32, with its lowest 32 atoms held, in a cell of 0.94 nm² by 25 Å, with a dipole correction. Its k-mesh is 2×2 shifted for structures and 3×3 for energies, which are extrapolated from a Gaussian smearing of 0.2 eV. Each energy had a search for lower electronic states. rev-vdW-DF2's also tested for a magnet, and the other methods have spin only where it found one. In a bond or a structure the slab's atoms are marked (s) and the layer's (l), and z is from the slab's highest atom under the layer alone. Atoms count as bonded within 1.22 times the sum of their covalent radii plus 0.1 Å, and hollows of different stacking aren't told apart. Wavenumbers are with the slab held still, so by the reduced mass the stretch of a bond to one of its atoms is too low, by up to about half where that atom is much the lighter. The layer is held still too, so the stretch of a heavy atom's bond to one of its light atoms can be several times too low. The layer's copies are spectators, and whatever the equation names is added to them. Every structure has that same count, which stay whole on the slab but are arranged anew, and its energy is taken against the layer alone, as its own search arranged it, which needn't be the lowest way. What is added can squeeze the spectators into the rest of a small cell, which can cost more than on a wide face at this coverage. Only a metal atom that is added, bare or in a complex, may bond to spectators, and not if one of its ligands is their like. Any other bond to one counts as another species, and so as another step. Whether such a layer would form, or last at a process's temperature, isn't tested here.", "the_layer_alone_in_rev-vdW-DF2": {"copies_by_their_bonds": {"Al to 2 Al and 2 Ni": 4}}, "known_errors": ["Against 9 binding energies of H, O and small molecules on Ru, Rh and Ir, derived from measurements, the mean absolute error was 0.33 eV (29% of the mean size) in rev-vdW-DF2, 0.49 (43%) in r²SCAN+rVV10, 0.33 (29%) in optB88-vdW and 0.29 (25%) in RPBE. In rev-vdW-DF2, all of them were too strong. RPBE's error is mostly that of NH₃ and two alkanes, which it binds too weakly or not at all. In rev-vdW-DF2, 7 differences between them of over 0.2 eV (0.61 on average) were 25% off, and 100% had the right sign. So rev-vdW-DF2 missed our pass mark (0.2 eV and 25%, with differences under 50% off and 85% right in sign). Trends between faces are barely tested. No measured case had a halogen, a precursor or a large ligand, or was on Mo or a compound.", "In all 26 whole reactions that were checked against tabulated enthalpies (of metal halides, carbonyls and RuO₄), all four methods put the way from the gaseous precursor to the film too far uphill, by a mean 1.6 to 1.9 eV a molecule (47% to 57% of the mean size). Their spread doesn't show this error, and how it's shared among the steps is unknown.", "That check is of clean faces. Among spectators only two values were checked, water's binding among O on Ru and CO's barrier to burning among O on Rh (with 0.44 of a layer, against the measured 0.5), and the mean absolute error was 0.18 eV (20% of the mean size) in rev-vdW-DF2, 0.33 (37%) in r²SCAN+rVV10, 0.18 (21%) in optB88-vdW and 0.27 (30%) in RPBE. These are too few for a pass.", "A lower arrangement may exist. A fragment that is no step's reactant has seldom had such a start.", "Of 161 random states and tops on covered faces, a search twice as long from another seed found one lower by over 0.1 eV for 29 (18%), by 1.12 eV at most, and only a higher one for 25. It found one for 1 of the 2 that had none.", "In 14 random cases with no spin in the narrower cells, VASP's r²SCAN+rVV10 gave the saddles' heights over their two ends within 0.008 eV of this program's on average (1.0% of their mean size), and 0.04 eV at worst."], "search": "The learned potential PET-MAD relaxed 72 starts, and then 32 changes to the lowest. Some were set aside, as it bonded to a spectator (1 start). Another learned potential relaxed the lowest again. DFT relaxed 4 of the proposed structures.", "reaction": "Ni(solid) + CH4(g) + H2O(g) → Ni(CO)* + 3 H2(g)", "its_energy_eV": {"covered": {"rev-vdW-DF2": 0.27, "r²SCAN+rVV10": 0.43, "optB88-vdW": 0.19, "RPBE": 0.71, "range": "0.52 eV, 130% of their mean size (0.24 eV without RPBE)", "signs": "agree"}, "clean": {"rev-vdW-DF2": 1.98, "r²SCAN+rVV10": 2.36, "optB88-vdW": 1.84, "RPBE": 2.11}}, "rise_from_the_clean_face_eV": {"rev-vdW-DF2": -1.71, "r²SCAN+rVV10": -1.92, "optB88-vdW": -1.65, "RPBE": -1.4, "range": "0.52 eV, 31% of their mean size (0.27 eV without RPBE)", "signs": "agree"}, "in_rev-vdW-DF2": {"bonded": "Ni to 2 Al and 2 Ni; Ni to a spectator's Al (×4)", "bonded_on_the_clean_face": "Ni to 2 Al and 2 Ni", "bonds_to_the_slab_Å": {"Ni1–Al(s)": [2.42, 2.42], "Ni1–Ni(s)": [2.69, 2.69]}, "own_bonds_Å": {"Ni1–C2": 1.75, "C2–O3": 1.16}, "bader_charge_e": -2.27, "bader_charges_e": {"Ni1": -1.97, "C2": 0.8, "O3": -1.11}, "work_function_eV": {"the_layer_alone": 4.22, "with_it": 4.82}, "wavenumbers_cm-1": "86 89 171 185 204 407 423 534 1964", "to_the_nearest_spectators_Å": ["Ni1–Al(l) 2.48", "Ni1–Al(l) 2.48", "Ni1–Al(l) 2.48", "Ni1–Al(l) 2.48"], "structure_Å": "Ni1 0.00 0.00 1.71; C2 0.00 0.00 3.46; O3 0.00 0.00 4.62; Al(s) 0.85 1.20 -0.22; Al(s) -0.85 -1.20 -0.22; Ni(s) -1.71 1.21 0.02; Ni(s) 1.71 -1.21 0.02; Al(l) 0.49 -2.43 1.81; Al(l) -0.49 2.43 1.81; Al(l) -2.45 -0.35 1.81; Al(l) 2.45 0.35 1.81"}, "run_times": ["a search for a fragment's layers with the learned potential PET-MAD (119 atoms): 1,716 s on 16 vCPUs (AMD EPYC).", "anneals by molecular dynamics, and relaxations with a learned potential, and not DFT (84 atoms): 123 s on one shared H100.", "relaxations with a learned potential, and not DFT, 2 runs (84 to 87 atoms): 1 s each on one shared H100.", "rev-vdW-DF2 relaxation of a slab in our DFT code, 8 runs (84 to 87 atoms): 79 to 205 s each on 16 vCPUs (AMD EPYC, Intel Xeon).", "rev-vdW-DF2 single point on a slab in our DFT code, with a search for lower electronic states, 3 runs (84 to 87 atoms): 22 to 177 s each on 16 vCPUs (AMD EPYC).", "a search for a fragment's poses with the learned potential PET-MAD (67 atoms): 442 s on 16 vCPUs (AMD EPYC).", "a search for a fragment's poses among spectators with the learned potential PET-MAD (87 atoms): 499 s on 16 vCPUs (AMD EPYC).", "r²SCAN+rVV10 single point on a slab in our DFT code, with a search for lower electronic states, 2 runs (84 to 87 atoms): 84 to 130 s each on 16 vCPUs (AMD EPYC).", "optB88-vdW single point on a slab in our DFT code, with a search for lower electronic states, 2 runs (84 to 87 atoms): 40 to 86 s each on 16 vCPUs (AMD EPYC, Intel Xeon).", "RPBE single point on a slab in our DFT code, with a search for lower electronic states, 2 runs (84 to 87 atoms): 20 to 97 s each on 16 vCPUs (AMD EPYC, Intel Xeon).", "rev-vdW-DF2 force constants of an adsorbate by finite differences in our DFT code (87 atoms): 375 s on 16 vCPUs (Intel Xeon)."]}